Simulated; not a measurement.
{"title": "Diffusion of Ir through RhSi, by Si vacancies", "series": ["Guests in RhSi, on the Si site", "Ir in silicides, on a non-metal's site"], "method": "Plane-wave PAW DFT in our DFT code, in a neutral periodic cell of the ideal crystal, of fixed size, at 0 K, with no zero-point energy or spin–orbit coupling. The learned potential PET-OMat-S 1.0 proposed starting structures, and gives none of the values. r²SCAN relaxed them with quicker settings: a 2×2×2 k-mesh, a smearing of 0.2 eV, coarser grids, larger cores for a host's late metals, and plane waves that fade out around 390 eV. r²SCAN's energies are single points at those structures, on a 6×6×5 mesh (interpolated from a coarser one) with that cutoff at 570 eV and a search for lower electronic and magnetic states, and are extrapolated from a smearing of 0.1 eV to none. PBEsol, RPBE and optB86b-vdW gave single points on the coarse mesh, with spin only where r²SCAN has moments and with those structures stretched to each one's own lattice, and take r²SCAN's correction for the mesh. As a second code, VASP repeated r²SCAN's single points on the coarse mesh, at 600 eV and with its own PAW datasets, and takes the same correction. It's left out where its run seems to have lost the guest's moment, or didn't converge.", "search": "The potential found 39 forms and tried 144 paths between them. r²SCAN then made 24 relaxations, screened the saddles that could matter by single points, and made 15 climbing-image elastic bands, from bent starts. No saddle's vibrations were calculated. The search allows one vacancy, within 4.9 Å of the guest, and at most one host atom on a wrong site, so it leaves out clusters of vacancies. This is diffusion through the perfect lattice, while in a real film grain boundaries are often much faster.", "definitions": "The migration barrier is the highest saddle of the lowest path found on which the guest can travel without end, over the defect's lowest form. The pair has to travel as a whole, so the vacancy must also get round the guest, or leave it and come back. A binding energy is positive where the two attract. The activation energies are the highest saddle over the lone guest on its site, with and without the cost of making the vacancy, and hold at low temperature while few guests are paired. But where a vacancy costs less than the binding energy, most guests on these sites are paired in equilibrium, so the one with equilibrium vacancies counts from the pair, and equals the migration barrier. Clusters aren't allowed for. A guest that prefers another sort of site has to pay that difference too. A removed host atom goes to a reservoir at either of two limits. Each is where the host meets that pure element (face-centred cubic Rh; diamond-cubic Si) or, if that comes first, where the other element's vacancies cost nothing. Each method has its own limits, which are named as in r²SCAN. These are outer bounds, which ignore antisites, the host's other compounds and any that the guest would form. A relaxation volume is by how much the defect would swell the crystal at a fixed shape (which the bulk modulus also assumes), and directions are on the conventional cell's three axes.", "known_errors": "Against measurements, the main method's activation energies with equilibrium vacancies, taken at a pure element's chemical potential or midway between the two and not at these records' narrower limits, were 51% off on average (2.25 eV, and at worst 101% too high, for Mo in MoSi₂) for 10 cases in TiC, ZrC, NbC, NiAl, MoSi₂, TiSi₂, CoSi₂ and TiN, and 9 were too high. That misses our mark for the values. The other functionals erred alike. The cell's size and the search's limits explain a part. The rest, which wasn't tested, is probably that real samples are off stoichiometry, and diffuse by clusters of defects or along boundaries. So diffusion in a real film may be many decades faster. The barrier wasn't checked apart from the other terms. In tests, a final mesh 1.6 times as dense moved 9 barriers by 0.01 eV on average (0.4% of their size, and 0.03 eV at most), and 21 vacancies' formation energies by 0.03 eV on average (1.4% of their size, and 0.13 eV at most). Cells of twice the size moved 14 barriers by 0.09 eV on average (3.0% of their size, and 0.39 eV at most), and 12 vacancies' formation energies by 0.07 eV on average (2.3% of their size, and 0.29 eV at most). VASP in our DFT code's place moved 7 barriers by 0.01 eV on average (0.3% of their size, and 0.02 eV at most), and 4 vacancies' formation energies by 0.01 eV on average (0.3% of their size, and 0.02 eV at most). The search can miss a lower path or form. Of 53 routes that a test searched again, twice as hard and with other potentials, 4 ended with a saddle or a resting form over 0.1 eV lower, and 2 with one that much higher, by up to 23% of the barrier. Binding energies are less sure in proportion. The denser mesh moved 7 of them by 0.03 eV on average (9% of their size, and 0.06 eV at most), and the larger cells moved 10 by 0.04 eV (10%, and 0.14 eV at most).", "doubts": ["Some of these results are doubtful; see the notes after them."], "host": {"name": "RhSi", "structure": "MnP type", "space_group": "Pnma (62)", "r²SCAN lattice constants, Å": [5.545, 3.092, 6.376], "r²SCAN bulk modulus, GPa": 218, "supercell": "96 sites, at least 11.26 Å from their images", "formation energy, eV per atom": {"r²SCAN": -0.85, "PBEsol": -0.89, "RPBE": -0.79, "optB86b-vdW": -0.78, "r²SCAN in VASP": -0.84}, "r²SCAN mean Bader charges, e": {"Rh": -0.81, "Si": 0.81}, "r²SCAN chemical potentials, in eV from the pure elements'": {"Rh-rich": {"Rh": 0.0, "Si": -1.69}, "Si-rich": {"Rh": -1.69, "Si": 0.0}}}, "values": {"migration barrier, eV": {"r²SCAN": 0.91, "PBEsol": 0.83, "RPBE": 0.83, "optB86b-vdW": 0.82, "r²SCAN in VASP": 0.9}, "vacancy's formation energy, eV": {"against pure Si": {"r²SCAN": 3.07, "PBEsol": 3.29, "RPBE": 2.79, "optB86b-vdW": 3.06, "r²SCAN in VASP": 3.06}, "Rh-rich": {"r²SCAN": 1.38, "PBEsol": 1.52, "RPBE": 1.21, "optB86b-vdW": 1.49, "r²SCAN in VASP": 1.38}, "Si-rich": {"r²SCAN": 3.07, "PBEsol": 3.29, "RPBE": 2.79, "optB86b-vdW": 3.06, "r²SCAN in VASP": 3.06}}, "activation energy with equilibrium vacancies, eV": {"Rh-rich": {"PBEsol": 1.75, "RPBE": 1.39, "optB86b-vdW": 1.7}, "Si-rich": {"r²SCAN": 3.25, "PBEsol": 3.52, "RPBE": 2.97, "optB86b-vdW": 3.27, "r²SCAN in VASP": 3.24}}, "r²SCAN binding energy of a pair 4.8 Å apart, partly with the quicker settings, eV": 0.32, "the path's highest hop that moves the guest": {"in which": "an atom of Si moves 1.48 Å and the guest moves 1.09 Å", "its top over the lowest pair, eV": {"r²SCAN": 0.91, "PBEsol": 0.83, "RPBE": 0.83, "optB86b-vdW": 0.82, "r²SCAN in VASP": 0.9}}, "directions": "That barrier is for travel along [0 1 0] or any equivalent. A vacancy that goes further than 4.9 Å from the guest wasn't tried, and might open more directions at that barrier.", "migration barrier in all three dimensions (an upper bound), eV": {"r²SCAN": 1.73, "PBEsol": 1.81, "RPBE": 1.62, "optB86b-vdW": 1.69, "r²SCAN in VASP": 1.73}}, "rates": {"about": "Each is log₁₀ of a rate in s⁻¹, as ν exp(−E/kT) with that functional's energy. ν is 3.7 THz, the frequency in a sine-shaped well of the limiting hop's r²SCAN height, length and mass. That leaves out the entropy and the number of equivalent hops, which can add two or more decades, and an error of 0.1 eV is 0.75 decades at 400 °C.", "one pair's passages over the highest saddle": {"100 °C": {"r²SCAN": 0.3, "PBEsol": 1.4, "RPBE": 1.4, "optB86b-vdW": 1.5}, "400 °C": {"r²SCAN": 5.8, "PBEsol": 6.4, "RPBE": 6.4, "optB86b-vdW": 6.5}, "800 °C": {"r²SCAN": 8.3, "PBEsol": 8.7, "RPBE": 8.7, "optB86b-vdW": 8.7}}}, "the lowest form, in r²SCAN": {"form": "The guest is on a site of Rh, 0.36 Å from its centre. Empty or shared sites: Si (2.7 Å from the guest), Si (2.8 Å from the guest). An atom of Rh (2.5 Å from the guest) lies off the sites, 2.36 Å from an atom of Si.", "guest's nearest atoms' distances, Å": {"Si": [2.32, 2.37, 2.41, 2.54], "Rh": [2.49, 2.85, 2.87, 2.88, 2.9, 2.98]}, "guest's Bader charge, e": -1.23, "guest's Bader volume, Å³": 19.5, "guest's moment, μB": 0.0, "relaxation volume, Å³": -0.6, "atoms around the guest (x y z from it, Å)": "Si 1.78 0.07 1.48; Si -1.73 -1.49 0.63; Si -1.70 1.59 0.62; Rh 0.46 0.86 -2.30; Si 1.01 -1.40 -1.87; Rh 0.04 -1.68 2.29; Rh 0.04 1.72 2.30; Rh 2.74 0.11 -0.90; Rh -2.75 0.07 -0.92; Rh 0.01 -2.96 -0.37; Rh 0.03 3.02 -0.35"}, "the highest saddle, in r²SCAN": {"on a hop in which": "an atom of Si moves 1.48 Å and the guest moves 1.09 Å", "guest's nearest atoms' distances, Å": {"Si": [2.23, 2.81], "Rh": [2.56, 2.57, 2.62, 2.64, 2.65, 2.65]}, "guest's Bader charge, e": -0.77, "guest's Bader volume, Å³": 18.9, "guest's moment, μB": 0.0, "relaxation volume, Å³": 3.3, "atoms around the guest (x y z from it, Å)": "Si 2.11 0.64 0.33; Rh -1.82 0.07 1.79; Rh 1.01 -1.61 -1.72; Rh 0.95 0.10 2.44; Rh -1.76 -1.68 -1.02; Rh -1.71 1.78 -0.97; Rh 1.05 1.78 -1.67; Si 0.06 -2.81 0.09; Si 0.04 3.08 0.08"}, "path": {"about": "Energies here are r²SCAN's with the quicker settings, over form A, which is the lowest with the final ones. These hops can be repeated without end, and each round advances the guest by 1.55 Å along [0 1 0] on average.", "forms": {"A": {"energy, eV": 0.0, "form": "The guest is on a site of Rh, 0.36 Å from its centre. Empty or shared sites: Si (2.7 Å from the guest), Si (2.8 Å from the guest). An atom of Rh (2.5 Å from the guest) lies off the sites, 2.36 Å from an atom of Si."}, "B": {"energy, eV": 0.06, "form": "The guest lies off the sites, 1.05 Å from the nearest. Empty sites: Si (1.0 Å from the guest), Si (1.7 Å from the guest)."}, "C": {"form": "The guest is on a site of Si, 0.06 Å from its centre. Empty or shared sites: Si (2.7 Å from the guest), Si (2.7 Å from the guest). An atom of Si lies off the sites, 2.24 Å from the guest."}}, "hops": [{"from": "B", "to": "C", "in which": "an atom of Si moves 1.48 Å and the guest moves 1.09 Å", "top, eV": 0.9}, {"from": "C", "to": "B", "in which": "an atom of Si moves 1.48 Å and the guest moves 1.09 Å", "top, eV": 0.9}, {"from": "B", "to": "B", "in which": "the guest moves 0.8 Å", "top, eV": 0.12}]}, "notes_on_the_results": {"doubts": ["In r²SCAN the guest and a vacancy on the Si sites still attract by 0.32 eV when 4.8 Å apart. If that comes from the cell's size, that site's solution, binding and activation energies are off by up to as much.", "The host's atoms are arranged otherwise in the lowest pair than round the lone vacancy. The other methods take r²SCAN's choice for each, which may itself make their binding energies differ."]}, "run_times": ["r²SCAN relaxation of the perfect supercell, in our DFT code (96 atoms): 36 s on 16 vCPUs (AMD EPYC).", "r²SCAN single points at the full cutoff, on the fine mesh with a search for lower electronic states, and on the coarse mesh, in our DFT code, 9 runs (95 to 96 atoms): 35 to 96 s each on one H100.", "single points in PBEsol, RPBE, optB86b-vdW, in our DFT code, 4 runs (95 to 96 atoms): 9 to 43 s each on one H100.", "relaxations of a reference crystal or molecule in each functional, in our DFT code, 8 runs (1 to 8 atoms): 8 to 162 s each on 8 vCPUs (AMD EPYC, AMD EPYC 9755, Intel Xeon).", "a search for forms and paths with the learned potential PET-OMat-S 1.0, which only proposes structures (95 atoms): 996 s on 8 vCPUs (AMD EPYC).", "a stretch of the search for the lowest path, which is many r²SCAN relaxations and elastic bands, in our DFT code (95 atoms): 246 s on one H100.", "a search for single sites' forms with the learned potential PET-OMat-S 1.0, which only proposes structures, 2 runs (95 to 96 atoms): 65 to 235 s each on 4 vCPUs (AMD EPYC).", "r²SCAN relaxations of one site, in our DFT code, 2 runs (95 to 96 atoms): 111 to 148 s each on 8 vCPUs (AMD EPYC, AMD EPYC 9755)."]}